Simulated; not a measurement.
{"material": "monolayer α-In₂Se₃ (octahedral In down) on PtTe", "family": "contacts to monolayer semiconductors", "design": {"channel": "octa-down-In2Se3", "contact": "PtTe", "face": null}, "system": "monolayer α-In₂Se₃ (octahedral In down) on PtTe", "channel": "α-In₂Se₃ (octahedral In down)", "contact": "PtTe", "contact_structure": "rhombohedral", "contact_face": "(0001)", "method": "One unstrained sheet on a slab of the contact, relaxed in r²SCAN+rVV10 by our DFT code, with 0.1 eV of Gaussian smearing, from a structure that the learned potential PET-MAD had chosen and relaxed. The free sheet's HSE06 band edges, with spin–orbit shifts from r²SCAN in VASP, are placed by the electrostatic potential at the sheet's innermost atoms. The values are the cells' weighted mean.", "check_against_measurements": {"summary": "Against published spectra of 18 monolayers on clean conductors (such as those of Bruix et al.), hole barriers were 0.20 eV off (root mean square, and 0.64 at worst), and the change from one channel to another 0.13 eV off, while three monolayer transistors' electron barriers (Xing et al. and Liu et al.) were 0.16 to 0.63 eV under the calculated ones. The change from one contact to another is much less sure: in those spectra it was 0.23 eV off, no better than predicting no change (0.20), and in devices, mostly of thicker flakes that were calculated as one sheet, it was 0.34 eV off against 0.42, a gain that rests on one laboratory's series, with only 5 of 14 large calculated changes measured at half their size or more. One more measured contact gave no result, as its relaxation didn't settle. A later comparison, with one spectrum each of MoSSe, WSSe, PtTe₂, phosphorene, arsenene and PbI₂ (such as that of Sakano et al.), was worse: their hole barriers were 0.38 eV off (0.73 for phosphorene), and a change of channel 0.41 eV, against 0.73 for predicting none. Beyond those, only the dichalcogenides of Mo and W, PtSe₂, InSe and GaSe were compared. The other properties, the metallic compounds and most of the other contacts weren't.", "properties": {"electron barrier": {"bar": "missed, with an error of 0.23 eV in a change of contact in spectra, against 0.20 for predicting no change, though it met the bar in devices and, over all the spectra, for a change of channel", "least_change_taken_as_resolved": "0.45 eV"}, "hole barrier": {"bar": "missed, with an error of 0.23 eV in a change of contact in spectra, against 0.20 for predicting no change, though it met the bar in devices and, over all the spectra, for a change of channel", "least_change_taken_as_resolved": "0.45 eV"}}, "failed": {"a barrier's change between two contacts, against spectra": "an error in a change of 0.23 eV, against a bar of 0.40 and 0.20 for predicting no change, though it beat that against devices"}}, "limits": "This is an ideal, clean and static contact to an undoped sheet, unlike a metal that is evaporated straight onto one. The free sheet's edges are moved rigidly, which leaves out the contact's screening of the gap and the mixing of their states. Barriers read from transistors can be far lower. Only pure Fe, Co and Ni have spin, and no charge density wave is looked for, though a contact's free top layer can relax into one. The sheet can shift one thin slab's work function by up to about 0.3 eV.", "notes": ["its edges are moved with the potential at its middle, so once carriers enter a band that lies on one side, the barriers can be off by about 0.3 eV"], "caution": "Some of these results are doubtful; see the notes after them.", "definitions": "The electron barrier is the sheet's conduction edge less the Fermi level, and the hole barrier the Fermi level less its valence edge. The spacing is between the two facing planes of atoms. The work of separation parts the two without letting either relax.", "free_sheet": {"structure": "α", "lattice_A": [4.028, 4.028], "ionisation_energy_eV": 6.893, "electron_affinity_eV": 5.355}, "values": {"electron_barrier_eV": -0.196, "hole_barrier_eV": 1.734, "work_function_of_slab_underside_eV": 4.769, "vacuum_level_change_on_adding_sheet_eV": -0.844, "rigid_work_of_separation_J_per_m2": 0.372, "spacing_between_outer_planes_A": 3.086}, "cells": [{"contact_thickness": "2 layers", "contact_strains": [0.0167, 0.0167], "area_A2": 14.05, "weight": 0.58, "values": {"electron_barrier_eV": -0.202, "hole_barrier_eV": 1.74, "work_function_of_slab_underside_eV": 4.812, "vacuum_level_change_on_adding_sheet_eV": -0.892, "rigid_work_of_separation_J_per_m2": 0.418, "spacing_between_outer_planes_A": 2.868}, "largest_force_eV_per_A": 0.009, "structure_from_learned_potential": {"cell_A": [[4.028, 0.0, 0.0], [-2.014, 3.488, 0.0], [0.0, 0.0, 34.211]], "symbols": ["Se", "In", "Se", "In", "Se", "Te", "Pt", "Pt", "Te", "Te", "Pt", "Pt", "Te"], "positions_A": [[2.024, 1.161, 27.211], [2.023, 3.487, 25.98], [2.025, 3.476, 23.459], [4.037, 2.309, 21.806], [2.023, 1.147, 20.47], [0.006, -0.006, 17.592], [0.005, 2.318, 16.398], [2.021, 1.157, 14.93], [0.008, -0.004, 13.726], [0.0, 2.326, 10.876], [2.014, 1.163, 9.659], [0.0, 0.0, 8.185], [0.0, 2.326, 7.0]]}, "structure_after_dft": {"cell_A": [[4.028, 0.0, 0.0], [-2.014, 3.488, 0.0], [0.0, 0.0, 34.211]], "symbols": ["Se", "In", "Se", "In", "Se", "Te", "Pt", "Pt", "Te", "Te", "Pt", "Pt", "Te"], "positions_A": [[2.024, 1.156, 27.144], [2.025, 3.482, 25.91], [2.022, 3.482, 23.393], [4.035, 2.32, 21.727], [2.021, 1.157, 20.397], [0.004, -0.004, 17.529], [0.004, 2.322, 16.355], [2.018, 1.159, 14.905], [0.004, -0.004, 13.69], [0.0, 2.326, 10.992], [2.014, 1.163, 9.776], [0.0, 0.0, 8.336], [0.0, 2.326, 7.143]]}}, {"contact_thickness": "2 layers", "contact_strains": [-0.0231, -0.0231], "area_A2": 168.6, "weight": 0.42, "values": {"electron_barrier_eV": -0.189, "hole_barrier_eV": 1.726, "work_function_of_slab_underside_eV": 4.709, "vacuum_level_change_on_adding_sheet_eV": -0.777, "rigid_work_of_separation_J_per_m2": 0.308, "spacing_between_outer_planes_A": 3.387}, "largest_force_eV_per_A": 0.016, "structure_from_learned_potential": {"cell_A": [[0.0, 13.953, 0.0], [-12.083, -6.976, 0.0], [0.0, 0.0, 35.302]], "symbols": ["Se", "In", "Se", "In", "Se", "Se", "In", "Se", "In", "Se", "Se", "In", "Se", "In", "Se", "Se", "In", "Se", "In", "Se", "Se", "In", "Se", "In", "Se", "Se", "In", "Se", "In", "Se", "Se", "In", "Se", "In", "Se", "Se", "In", "Se", "In", "Se", "Se", "In", "Se", "In", "Se", "Se", "In", "Se", "In", "Se", "Se", "In", "Se", "In", "Se", "Se", "In", "Se", "In", "Se", "Te", "Te", "Te", "Te", "Te", "Te", "Te", "Te", "Te", "Te", "Te", "Te", "Te", "Pt", "Pt", "Pt", "Pt", "Pt", "Pt", "Pt", "Pt", "Pt", "Pt", "Pt", "Pt", "Pt", "Pt", "Pt", "Pt", "Pt", "Pt", "Pt", "Pt", "Pt", "Pt", "Pt", "Pt", "Pt", "Pt", "Te", "Te", "Te", "Te", "Te", "Te", "Te", "Te", "Te", "Te", "Te", "Te", "Te", "Te", "Te", "Te", "Te", "Te", "Te", "Te", "Te", "Te", "Te", "Te", "Te", "Te", "Pt", "Pt", "Pt", "Pt", "Pt", "Pt", "Pt", "Pt", "Pt", "Pt", "Pt", "Pt", "Pt", "Pt", "Pt", "Pt", "Pt", "Pt", "Pt", "Pt", "Pt", "Pt", "Pt", "Pt", "Pt", "Pt", "Te", "Te", "Te", "Te", "Te", "Te", "Te", "Te", "Te", "Te", "Te", "Te", "Te"], "positions_A": [[-12.204, 5.463, 28.27], [-12.199, 7.781, 27.023], [-12.206, 7.777, 24.503], [-10.191, 6.588, 22.884], [-12.188, 5.426, 21.503], [-8.168, 5.453, 28.302], [-8.168, 7.784, 27.079], [-8.186, 7.787, 24.563], [-6.151, 6.637, 22.945], [-8.139, 5.44, 21.6], [-10.198, 8.95, 28.28], [-10.179, 11.269, 27.035], [-10.195, 11.286, 24.512], [-8.208, 10.114, 22.887], [-10.195, 8.904, 21.543], [-12.193, 12.44, 28.26], [-12.198, 14.768, 27.03], [-12.185, 14.769, 24.505], [-10.184, 13.6, 22.807], [-12.207, 12.447, 21.506], [-6.151, 8.963, 28.295], [-6.146, 11.279, 27.038], [-6.165, 11.299, 24.518], [-4.165, 10.14, 22.855], [-6.201, 8.952, 21.583], [-8.166, 12.438, 28.265], [-8.158, 14.766, 27.035], [-8.162, 14.755, 24.512], [-6.158, 13.611, 22.832], [-8.178, 12.426, 21.512], [-10.177, 15.919, 28.267], [-10.183, 18.256, 27.052], [-10.184, 18.231, 24.532], [-8.139, 17.067, 22.894], [-10.151, 15.928, 21.518], [-2.115, 8.966, 28.269], [-2.128, 11.283, 27.014], [-2.13, 11.286, 24.494], [-0.11, 10.095, 22.836], [-2.155, 8.977, 21.519], [-4.13, 12.444, 28.264], [-4.133, 14.761, 27.013], [-4.123, 14.766, 24.493], [-2.125, 13.594, 22.804], [-4.161, 12.451, 21.482], [-6.138, 15.91, 28.277], [-6.148, 18.25, 27.073], [-6.125, 18.247, 24.556], [-4.103, 17.106, 22.859], [-6.112, 15.949, 21.529], [-2.125, 15.919, 28.264], [-2.127, 18.245, 27.036], [-2.105, 18.263, 24.515], [-0.11, 17.09, 22.836], [-2.108, 15.933, 21.493], [-4.124, 19.415, 28.292], [-4.141, 21.745, 27.065], [-4.13, 21.77, 24.547], [-2.114, 20.61, 22.862], [-4.134, 19.46, 21.573], [0.01, 0.051, 18.27], [-0.919, 3.742, 18.256], [-3.741, 1.066, 18.292], [-6.472, -1.603, 18.257], [-9.234, -4.249, 18.219], [-1.854, 7.456, 18.236], [-4.68, 4.787, 18.201], [-7.493, 2.168, 18.232], [-10.218, -0.524, 18.247], [-2.762, 11.252, 18.284], [-5.53, 8.56, 18.194], [-8.382, 5.947, 18.178], [-11.185, 3.25, 18.245], [-10.572, 5.39, 16.919], [-11.418, -4.811, 16.929], [-2.168, -0.537, 16.982], [-4.926, 10.741, 16.936], [-7.714, 8.08, 16.883], [-0.288, 5.87, 16.911], [-3.084, 3.184, 16.939], [-5.901, 0.565, 16.948], [-8.637, -2.1, 16.912], [-1.26, 9.624, 16.933], [-4.011, 6.922, 16.894], [-6.856, 4.296, 16.891], [-9.652, 1.63, 16.91], [-1.516, 1.591, 15.431], [-2.454, 5.314, 15.386], [-5.269, 2.69, 15.404], [-8.06, 0.05, 15.392], [-10.796, -2.678, 15.384], [-3.413, 9.093, 15.396], [-6.192, 6.432, 15.364], [-9.032, 3.775, 15.379], [-11.799, 1.052, 15.384], [-4.332, -1.05, 15.437], [-7.089, -3.719, 15.384], [-9.896, 7.525, 15.386], [-0.653, 11.792, 15.423], [0.009, -0.025, 14.097], [-0.885, 3.722, 14.083], [-3.695, 1.084, 14.109], [-6.492, -1.559, 14.087], [-9.254, -4.289, 14.065], [-1.877, 7.479, 14.067], [-4.632, 4.82, 14.062], [-7.441, 2.189, 14.072], [-10.215, -0.524, 14.066], [-2.818, 11.266, 14.102], [-5.578, 8.59, 14.058], [-8.368, 5.905, 14.052], [-11.198, 3.213, 14.076], [-10.534, 5.366, 11.171], [-11.464, -4.83, 11.171], [-2.169, -0.537, 11.171], [-4.957, 10.733, 11.171], [-7.746, 8.05, 11.171], [-0.31, 5.903, 11.171], [-3.098, 3.22, 11.171], [-5.887, 0.537, 11.171], [-8.675, -2.147, 11.171], [-1.239, 9.66, 11.171], [-4.028, 6.976, 11.171], [-6.816, 4.293, 11.171], [-9.605, 1.61, 11.171], [-8.985, 3.756, 9.845], [-9.915, 7.513, 9.845], [-0.62, 11.806, 9.845], [-3.408, 9.123, 9.845], [-6.197, 6.44, 9.845], [-10.844, -2.683, 9.845], [-1.549, 1.61, 9.845], [-4.338, -1.073, 9.845], [-7.126, -3.756, 9.845], [-11.774, 1.073, 9.845], [-2.479, 5.366, 9.845], [-5.267, 2.683, 9.845], [-8.056, 0.0, 9.845], [0.0, 0.0, 8.316], [-0.93, 3.756, 8.316], [-3.718, 1.073, 8.316], [-6.506, -1.61, 8.316], [-9.295, -4.293, 8.316], [-1.859, 7.513, 8.316], [-4.648, 4.83, 8.316], [-7.436, 2.147, 8.316], [-10.224, -0.537, 8.316], [-2.788, 11.27, 8.316], [-5.577, 8.586, 8.316], [-8.366, 5.903, 8.316], [-11.154, 3.22, 8.316], [-10.534, 5.366, 7.0], [-11.464, -4.83, 7.0], [-2.169, -0.537, 7.0], [-4.957, 10.733, 7.0], [-7.746, 8.05, 7.0], [-0.31, 5.903, 7.0], [-3.098, 3.22, 7.0], [-5.887, 0.537, 7.0], [-8.675, -2.147, 7.0], [-1.239, 9.66, 7.0], [-4.028, 6.976, 7.0], [-6.816, 4.293, 7.0], [-9.605, 1.61, 7.0]]}, "structure_after_dft": {"cell_A": [[0.0, 13.953, 0.0], [-12.083, -6.976, 0.0], [0.0, 0.0, 35.302]], "symbols": ["Se", "In", "Se", "In", "Se", "Se", "In", "Se", "In", "Se", "Se", "In", "Se", "In", "Se", "Se", "In", "Se", "In", "Se", "Se", "In", "Se", "In", "Se", "Se", "In", "Se", "In", "Se", "Se", "In", "Se", "In", "Se", "Se", "In", "Se", "In", "Se", "Se", "In", "Se", "In", "Se", "Se", "In", "Se", "In", "Se", "Se", "In", "Se", "In", "Se", "Se", "In", "Se", "In", "Se", "Te", "Te", "Te", "Te", "Te", "Te", "Te", "Te", "Te", "Te", "Te", "Te", "Te", "Pt", "Pt", "Pt", "Pt", "Pt", "Pt", "Pt", "Pt", "Pt", "Pt", "Pt", "Pt", "Pt", "Pt", "Pt", "Pt", "Pt", "Pt", "Pt", "Pt", "Pt", "Pt", "Pt", "Pt", "Pt", "Pt", "Te", "Te", "Te", "Te", "Te", "Te", "Te", "Te", "Te", "Te", "Te", "Te", "Te", "Te", "Te", "Te", "Te", "Te", "Te", "Te", "Te", "Te", "Te", "Te", "Te", "Te", "Pt", "Pt", "Pt", "Pt", "Pt", "Pt", "Pt", "Pt", "Pt", "Pt", "Pt", "Pt", "Pt", "Pt", "Pt", "Pt", "Pt", "Pt", "Pt", "Pt", "Pt", "Pt", "Pt", "Pt", "Pt", "Pt", "Te", "Te", "Te", "Te", "Te", "Te", "Te", "Te", "Te", "Te", "Te", "Te", "Te"], "positions_A": [[-12.198, 5.464, 28.285], [-12.2, 7.784, 27.044], [-12.204, 7.795, 24.528], [-10.188, 6.606, 22.902], [-12.183, 5.444, 21.52], [-8.165, 5.457, 28.313], [-8.166, 7.788, 27.089], [-8.178, 7.795, 24.575], [-6.144, 6.639, 22.954], [-8.138, 5.454, 21.61], [-10.196, 8.957, 28.289], [-10.18, 11.27, 27.035], [-10.193, 11.29, 24.516], [-8.196, 10.124, 22.886], [-10.19, 8.914, 21.55], [-12.192, 12.445, 28.259], [-12.196, 14.773, 27.029], [-12.181, 14.771, 24.509], [-10.178, 13.605, 22.816], [-12.199, 12.454, 21.5], [-6.152, 8.965, 28.307], [-6.145, 11.282, 27.05], [-6.158, 11.293, 24.534], [-4.146, 10.142, 22.87], [-6.184, 8.958, 21.593], [-8.17, 12.44, 28.269], [-8.155, 14.768, 27.039], [-8.159, 14.754, 24.52], [-6.154, 13.608, 22.836], [-8.174, 12.432, 21.51], [-10.176, 15.922, 28.266], [-10.176, 18.262, 27.059], [-10.182, 18.238, 24.544], [-8.144, 17.071, 22.889], [-10.148, 15.93, 21.512], [-2.111, 8.967, 28.277], [-2.127, 11.29, 27.034], [-2.118, 11.286, 24.518], [-0.101, 10.104, 22.838], [-2.146, 8.979, 21.523], [-4.134, 12.446, 28.284], [-4.132, 14.764, 27.034], [-4.129, 14.763, 24.518], [-2.12, 13.604, 22.828], [-4.15, 12.454, 21.502], [-6.143, 15.914, 28.288], [-6.144, 18.253, 27.082], [-6.136, 18.245, 24.568], [-4.109, 17.101, 22.872], [-6.114, 15.948, 21.535], [-2.126, 15.928, 28.281], [-2.127, 18.248, 27.042], [-2.11, 18.263, 24.525], [-0.112, 17.1, 22.835], [-2.111, 15.934, 21.503], [-4.124, 19.419, 28.3], [-4.14, 21.75, 27.076], [-4.124, 21.763, 24.562], [-2.107, 20.607, 22.86], [-4.133, 19.457, 21.581], [0.003, 0.029, 18.173], [-0.924, 3.745, 18.166], [-3.738, 1.064, 18.193], [-6.49, -1.609, 18.167], [-9.257, -4.265, 18.131], [-1.855, 7.468, 18.15], [-4.673, 4.794, 18.115], [-7.483, 2.154, 18.144], [-10.225, -0.532, 18.162], [-2.774, 11.253, 18.188], [-5.547, 8.562, 18.108], [-8.381, 5.927, 18.095], [-11.179, 3.232, 18.157], [-10.565, 5.375, 16.853], [-11.442, -4.822, 16.861], [-2.173, -0.54, 16.9], [-4.941, 10.738, 16.867], [-7.731, 8.066, 16.824], [-0.298, 5.879, 16.846], [-3.09, 3.191, 16.868], [-5.898, 0.55, 16.876], [-8.656, -2.117, 16.847], [-1.257, 9.636, 16.866], [-4.016, 6.938, 16.832], [-6.844, 4.287, 16.83], [-9.64, 1.617, 16.845], [-1.533, 1.592, 15.35], [-2.467, 5.329, 15.321], [-5.267, 2.682, 15.333], [-8.058, 0.029, 15.326], [-10.819, -2.687, 15.321], [-3.419, 9.106, 15.329], [-6.197, 6.431, 15.307], [-9.018, 3.764, 15.316], [-11.797, 1.06, 15.321], [-4.338, -1.06, 15.356], [-7.107, -3.735, 15.321], [-9.91, 7.514, 15.322], [-0.648, 11.796, 15.347], [-0.0, -0.021, 14.031], [-0.905, 3.729, 14.024], [-3.706, 1.075, 14.039], [-6.501, -1.58, 14.026], [-9.274, -4.296, 14.011], [-1.878, 7.49, 14.016], [-4.641, 4.819, 14.007], [-7.44, 2.171, 14.016], [-10.223, -0.531, 14.019], [-2.813, 11.266, 14.036], [-5.583, 8.587, 14.004], [-8.372, 5.901, 13.999], [-11.188, 3.214, 14.02], [-10.534, 5.366, 11.206], [-11.464, -4.83, 11.206], [-2.169, -0.537, 11.206], [-4.957, 10.733, 11.206], [-7.746, 8.05, 11.206], [-0.31, 5.903, 11.206], [-3.098, 3.22, 11.206], [-5.887, 0.537, 11.206], [-8.675, -2.147, 11.206], [-1.239, 9.66, 11.206], [-4.028, 6.976, 11.206], [-6.816, 4.293, 11.206], [-9.605, 1.61, 11.206], [-8.985, 3.756, 9.897], [-9.915, 7.513, 9.897], [-0.62, 11.806, 9.897], [-3.408, 9.123, 9.897], [-6.197, 6.44, 9.897], [-10.844, -2.683, 9.897], [-1.549, 1.61, 9.897], [-4.338, -1.073, 9.897], [-7.126, -3.756, 9.897], [-11.774, 1.073, 9.897], [-2.479, 5.366, 9.897], [-5.267, 2.683, 9.897], [-8.056, 0.0, 9.897], [0.0, 0.0, 8.378], [-0.93, 3.756, 8.378], [-3.718, 1.073, 8.378], [-6.506, -1.61, 8.378], [-9.295, -4.293, 8.378], [-1.859, 7.513, 8.378], [-4.648, 4.83, 8.378], [-7.436, 2.147, 8.378], [-10.224, -0.537, 8.378], [-2.788, 11.27, 8.378], [-5.577, 8.586, 8.378], [-8.366, 5.903, 8.378], [-11.154, 3.22, 8.378], [-10.534, 5.366, 7.074], [-11.464, -4.83, 7.074], [-2.169, -0.537, 7.074], [-4.957, 10.733, 7.074], [-7.746, 8.05, 7.074], [-0.31, 5.903, 7.074], [-3.098, 3.22, 7.074], [-5.887, 0.537, 7.074], [-8.675, -2.147, 7.074], [-1.239, 9.66, 7.074], [-4.028, 6.976, 7.074], [-6.816, 4.293, 7.074], [-9.605, 1.61, 7.074]]}}], "notes_on_the_results": {"known_limit": "For monolayer α-In₂Se₃ (octahedral In down) on PtTe, the barriers depend on where in the sheet its HSE06 edges are lined up. If r²SCAN+rVV10's potential is read at the face that is away from the contact, in place of the innermost atoms, the electron barrier is about 0.11 eV higher, and the hole barrier as much lower, which is 7% of the sheet's gap. Which reading is the better is untested here, so that is an uncertainty, and not a correction. Both come from the same runs of our DFT code, and differ because the contact doesn't shift the potential evenly through the sheet.", "notes": ["the two cells' spacings differ by over 0.5 Å, so they are bound in unlike ways, and their mean is neither one's", "the sheet is polar, so its ionisation energy and affinity are those of the side that faces the contact; on the free sheet's far side the vacuum level differs from that side's by −1.36 eV, in r²SCAN", "in the slab's own method the sheet's conduction edge lies at −0.33 eV from the Fermi level, so with 0.1 eV of smearing electrons enter that band and hold the Fermi level there; the electron barrier uses HSE06's edge with its spin–orbit shift, which lies at +0.13 eV from that one"]}, "run_times": ["starting structure from the learned potential PET-MAD, 2 runs (13 to 164 atoms): 21 to 59 s each on 16 vCPUs (AMD EPYC, Intel Xeon).", "r²SCAN+rVV10 relaxation in our DFT code (13 atoms): 75 s on 16 vCPUs (AMD EPYC).", "r²SCAN+rVV10 single point in our DFT code (13 atoms): 44 s on 16 vCPUs (AMD EPYC).", "r²SCAN+rVV10 single points on the whole and its two parts in our DFT code (13 atoms): 42 s on 16 vCPUs (AMD EPYC).", "r²SCAN+rVV10 relaxation in our DFT code (164 atoms): 1,322 s on 60 vCPUs (AMD EPYC).", "r²SCAN+rVV10 single point in our DFT code (164 atoms): 487 s on 60 vCPUs (AMD EPYC).", "r²SCAN+rVV10 single points on the whole and its two parts in our DFT code (164 atoms): 484 s on 60 vCPUs (AMD EPYC)."]}